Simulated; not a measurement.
{"formula": "LaAg2In2", "space_group": "I4/mmm", "property": "orbital make-up of the electronic states", "method": {"name": "r²SCAN, with Löwdin's projections of the states", "program": "our DFT code", "known_error": "In our tests on 61 crystals, our DFT code and VASP agreed within 0.05 eV on a centre and 1 point on a share nine times in ten, but another choice of orbitals often changes a share by 10 to 60% of itself, and typically moves a centre by 0.1 eV, or by 0.3 for an early metal's d and 0.7 for a metal's p."}, "notes": ["Our DFT code projects the states on free atoms' orbitals, made orthogonal by Löwdin's method, and our own script averages over energy, so counts and shares are approximate.", "A shell's centre is the mean energy of the middle 80% of its filled states, over all its element's atoms, and its marks are the means around their 10% and 90% points. Its count includes its share of the bonds, so a formally empty shell has one too.", "Energies are from the Fermi level, and states are counted down to −12 eV, or −17 for La 5d, In 5s and In 5p. A shell may have gaps between its marks, so its centre is a mean and needn't be a level. Weight in a distant band can pull a mark far out, and the centre too.", "Densities of states are of both spins, and are converged to about 5%, except beside narrow peaks and in dips. Those at the Fermi level are averaged over about 0.1 eV, so beside a steep edge they take in its tail.", "The rest of the states lies in shells that aren't named, such as most elements' outer s, or in no orbital, as between the atoms. Most metals' empty p shells aren't projected on, so their neighbours' counts and shares take in part of that weight.", "The d shell of La is wide enough to take in part of the neighbours' states, so its weight in the filled states and at the Fermi level can be too high.", "The f shell of La is empty in the free atom, so its count is mixed in from other states, and its weight in the filled states and at the Fermi level depends much on the projection.", "These states are calculated without spin–orbit coupling, which would split In 5p."], "structure": {"cell": {"a": 4.713, "c": 11.126}, "sites": [["La", "2a", 0, 0, 0], ["Ag", "4d", 0, 0.5, 0.25], ["In", "4e", 0, 0, 0.3765]], "relaxed_in": "r²SCAN", "starting_structure": "a calculated one from the Alexandria database"}, "values": {"filled_shells": {"La 5d": {"electrons_per_atom": 2.0, "centre_eV": -1.67, "lower_mark_eV": -5.8, "upper_mark_eV": -0.2}, "La 4f": {"electrons_per_atom": 0.1, "centre_eV": -1.24, "lower_mark_eV": -4.6, "upper_mark_eV": -0.1}, "Ag 4d": {"electrons_per_atom": 9.7, "centre_eV": -4.92, "lower_mark_eV": -5.6, "upper_mark_eV": -4.2}, "In 5s": {"electrons_per_atom": 1.2, "centre_eV": -5.81, "lower_mark_eV": -7.6, "upper_mark_eV": -1.6}, "In 5p": {"electrons_per_atom": 2.5, "centre_eV": -2.16, "lower_mark_eV": -5.6, "upper_mark_eV": -0.3}}, "states_at_the_fermi_level_per_eV_per_atom": 0.55, "mean_states_per_eV_per_atom_in_ranges_from_the_fermi_level": {"−1.5 to 0 eV": 0.59, "−0.3 to 0 eV": 0.65, "0 to 0.3 eV": 0.47, "0 to 1.5 eV": 0.44}, "shares_at_the_fermi_level_percent": {"La 5d": 41, "In 5p": 40, "Ag 4d": 5, "In 5s": 4, "La 4f": 4, "the rest": 7}, "states_at_the_fermi_level_per_eV_per_atom_of_its_element": {"La 5d": 1.13, "La 4f": 0.099, "Ag 4d": 0.064, "In 5s": 0.057, "In 5p": 0.55}}, "ground_state": {"method": "r²SCAN", "program": "our DFT code", "energy_above_hull_meV_per_atom": 39, "magnetic_order": "none"}, "notes_on_the_results": {"notes": ["Within 1.5 eV of the Fermi level the density of states, per eV and atom and averaged over about 0.1 eV, is highest (1.37) at the upper end of that range. Within 1.5 eV of the Fermi level it is lowest (0.34) at +1.15 eV."]}, "run_times": {"this_property": ["Our DFT code, r²SCAN single point with density of states (5 atoms, 8×8×8 k-mesh, 15×15×15 k-mesh for the density of states): 33 s on 4 vCPUs (AMD EPYC)."]}}